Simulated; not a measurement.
{"formula": "SrAgGa2", "space_group": "Cmcm", "property": "electric field gradients and quadrupole couplings", "method": {"name": "r²SCAN", "program": "dft", "known_error": "In our tests on 74 crystals, 83 quadrupole couplings of various elements lay typically 10% from the measured ones, and within 25% four times in five, though small ones can be far off."}, "notes": ["The gradients are for atoms at rest. Vzz is the tensor's principal value of largest size. A coupling is the size of eQVzz/h, for the isotope's tabulated quadrupole moment Q (Stone, IAEA, INDC(NDS)-0833, 2021)."], "caution": "Some of these results are doubtful; see the notes after them.", "values": {"sites": {"Sr": {"Vzz_1e21_V_per_m2": 1.99, "asymmetry": 0.58, "isotope": "87Sr", "quadrupole_coupling_size_MHz": 14.7, "highest_NQR_line_MHz": 2.38}, "Ag": {"Vzz_1e21_V_per_m2": -5.34, "asymmetry": 0.89}, "Ga": {"Vzz_1e21_V_per_m2": -4.46, "asymmetry": 0.42, "Vzz_axis": "at 20° to its shortest bond (to Ga)", "isotope": "69Ga", "quadrupole_coupling_size_MHz": 18.5, "highest_NQR_line_MHz": 9.49}}}, "structure": {"cell": {"a": 4.743, "b": 10.693, "c": 6.933}, "sites": [["Sr", "4c", 0, 0.1001, 0.25], ["Ag", "4c", 0, 0.8022, 0.25], ["Ga", "8f", 0, 0.3833, 0.0648]], "relaxed_in": "r²SCAN", "starting_structure": "a calculated one from the Alexandria database"}, "ground_state": {"method": "r²SCAN", "program": "dft", "energy_above_hull_meV_per_atom": 72, "magnetic_order": "none"}, "notes_on_the_results": {"notes": ["By Löwdin's projections, Ga's p orbital along the axis of Vzz holds 0.77 electrons, and the two across it 0.76 each on average. These counts move charge from anions to cations, so they compare only between sites with like neighbours, and to about 0.03 electron. In our tests an imbalance of under 0.2 electron followed the gradient poorly.", "At Sr and Ag, a coarser mesh of k-points may change the gradient by up to a quarter, or by 0.04 × 10²¹ V/m² where it is small.", "Where the asymmetry is near 1, Vzz's sign and axis say little."]}, "run_times": {"this_property": ["r²SCAN single point with electric field gradients, 2 runs (8 atoms): 10 s (1,120 k-points) and 24 s (2,240 k-points) on 16 vCPUs (AMD EPYC).", "r²SCAN single point (8 atoms, 576 k-points): 38 s on 4 vCPUs (AMD EPYC).", "Together these used 12 vCPU-minutes."]}}